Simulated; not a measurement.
{"formula": "TaC", "space_group": "Fm-3m", "property": "phonon spectrum", "method": {"name": "harmonic phonons by finite displacements in r²SCAN", "program": "The DFT code for the forces and phonopy 4.13 for the interpolation, with our own scripts for the force constants and sums", "known_error": "In our tests on crystals that r²SCAN makes metals without moments, the entropy at 298 K was typically 2% from the measured one and at worst 13% too low (13 crystals), the highest optical frequency at Γ, without any longitudinal shift, typically 4% and at worst 14% (14), and the zone's boundary wasn't tested."}, "notes": ["The force constants are from frozen waves at 8 distinct wavevectors, on a superlattice that is at least 12 Å across.", "The electrons are smeared by 0.15 eV, which weakens any anomaly that comes from the Fermi surface.", "The sums over the modes are given whether or not the crystal survives to each temperature, and leave out anharmonicity, thermal expansion and the electrons' part.", "The k-points can move a metal's low modes far: in our tests a denser mesh raised one by half in one metal, and made a large imaginary one real in another.", "An instability that the Fermi surface causes between the calculated wavevectors could be missed, as could a weak one to a uniform strain.", "The Debye temperature is that of a Debye spectrum with the same mean frequency, and can lie far from the usual one, which rests on the sound waves.", "The dispersion's lines are in the reciprocal axes of the conventional cell, and run from Γ up to the wave that doubles the primitive cell. A point with * is interpolated, which is least sure for the lowest branches, and can make a real mode imaginary.", "The values leave out spin–orbit coupling."], "values": {"has_imaginary_modes": false, "highest_frequency_cm-1": 676, "optical_frequencies_at_gamma_cm-1": [541, 541, 541], "frequencies_at_zone_boundary_cm-1": {"L": [75, 75, 114, 623, 623, 676], "X": [151, 151, 173, 584, 584, 618]}, "dispersion_cm-1": {"(ζ, 0, 0)": {"ζ = 0": [0, 0, 0, 541, 541, 541], "ζ = 1/4*": [70, 70, 114, 547, 547, 596], "ζ = 1/2": [118, 118, 140, 554, 554, 648], "ζ = 3/4*": [150, 150, 159, 576, 576, 639], "ζ = 1": [151, 151, 173, 584, 584, 618]}, "(ζ, ζ, 0)": {"ζ = 0": [0, 0, 0, 541, 541, 541], "ζ = 1/4*": [90, 101, 143, 554, 580, 616], "ζ = 1/2": [87, 127, 148, 559, 615, 657], "ζ = 3/4*": [132, 162, 166, 590, 611, 621], "ζ = 1": [151, 151, 173, 584, 584, 618]}, "(ζ, ζ, ζ)": {"ζ = 0": [0, 0, 0, 541, 541, 541], "ζ = 1/8*": [67, 67, 111, 556, 556, 574], "ζ = 1/4": [103, 103, 164, 587, 587, 632], "ζ = 3/8*": [93, 93, 144, 614, 614, 668], "ζ = 1/2": [75, 75, 114, 623, 623, 676]}}, "density_of_states": {"bin_width_cm-1": 40, "percent_of_modes": [0, 1, 16, 26, 8, 0, 0, 0, 0, 0, 0, 0, 0, 2, 18, 20, 9]}, "mean_frequency_cm-1": 370, "mean_frequency_by_element_cm-1": {"Ta": 136, "C": 605}, "debye_temperature_of_the_mean_frequency_K": 711, "widest_gap_cm-1": 368, "branch_groups": [{"branches": 3, "range_cm-1": [0, 173], "kinetic_energy_percent": {"Ta": 99}}, {"branches": 3, "range_cm-1": [541, 676], "kinetic_energy_percent": {"C": 99}}], "zero_point_energy_meV_per_atom": 68.9, "vibrational_free_energy_meV_per_atom": {"50 K": 69, "100 K": 67, "200 K": 55, "298 K": 37, "600 K": -54, "1000 K": -230}, "vibrational_entropy_J_per_K_mol_atoms": {"50 K": 1.7, "100 K": 6.5, "200 K": 14.7, "298 K": 21.3, "600 K": 36.0, "1000 K": 48.0}, "isochoric_heat_capacity_J_per_K_mol_atoms": {"50 K": 4.4, "100 K": 9.4, "200 K": 14.6, "298 K": 18.4, "600 K": 22.8, "1000 K": 24.1}, "isochoric_specific_heat_at_298_K_J_per_g_K": 0.191, "mean_on_site_force_constant_N_per_m": {"Ta": 226, "C": 261}, "rms_displacement_along_one_axis_at_298_K_Å": {"Ta": 0.052, "C": 0.056}, "rms_displacement_along_one_axis_at_0_K_Å": {"Ta": 0.027, "C": 0.049}}, "measured": ["Measured: Debye temperature 616 K (calorimetric, per gram-atom basis, average or preferred value, low-temperature heat capacity).", "Measured: Debye temperature 572 K (NaCl type, from elastic constants).", "Measured: Debye temperature 573 K (from elastic constants, per gram-atom of alloy).", "Measured: heat capacity 36.76 J/(mol K) (rock salt (B1), 298 K).", "Measured: heat capacity 8.79 cal/(mol K) (298 K).", "Measured: standard entropy 10.1 cal/(mol K) (298 K, S298 - S0, without zero-point entropy).", "Measured: standard entropy 10.1 cal/(mol K) (298 K).", "Measured: standard entropy 42.37 J/(mol K) (298 K)."], "structure": {"cell": {"a": 4.462}, "sites": [["Ta", "4a", 0, 0, 0], ["C", "4b", 0.5, 0.5, 0.5]], "relaxed_in": "r²SCAN", "starting_structure": "a measured one from the Crystallography Open Database"}, "ground_state": {"method": "r²SCAN", "program": "dft", "energy_above_hull_meV_per_atom": 0, "magnetic_order": "none"}, "notes_on_the_results": {"notes": ["The zone's boundary is listed only where a wave doubles the cell. The softest mode there has 100% of its kinetic energy on Ta, and moves the atoms mostly across the wavevector. Ta moves furthest."]}, "run_times": {"this_property": ["r²SCAN single point (2 atoms, 24×24×24 k-mesh): 4 s on 4 vCPUs (AMD EPYC).", "r²SCAN single point, 11 runs: from 30 s (2 atoms, 24×24×24 k-mesh) to 1.7 min (8 atoms, 3,456 k-points) on 16 vCPUs (AMD EPYC), summing to 11 min.", "phonopy, phonon spectrum and thermal properties from given force constants (2 atoms): 2 s on 4 vCPUs (AMD EPYC).", "phonopy, phonon density of states from given force constants (2 atoms): 1 s on 4 vCPUs (AMD EPYC).", "phonopy, phonon dispersion from given force constants (2 atoms): 1 s on 4 vCPUs (AMD EPYC).", "Together these used 3.0 vCPU-hours."]}}